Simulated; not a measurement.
{"formula": "Sr2ZnBiSb", "space_group": "Cmc2_1", "property": "spontaneous polarisation and its reversal", "method": {"name": "r²SCAN+rVV10, with a search for a non-polar structure from which the Berry phase could be followed, at 0 K", "program": "The DFT code, with our own scripts for that search", "known_error": "In our tests on eight crystals a second program repeated the reference's energy within about 4 meV per atom, but those references all had sound paths to their crystals, and lay less than 200 meV per atom above them."}, "notes": ["The reference was relaxed with its symmetry held, and is given with its own axes, origin and order of sites.", "The search went on to far references, which take a large shear, or a shift of over 1.2 Å for some atom or 0.56 Å as a root mean square.", "Of two far references that were found, DFT was given only the one that a learned potential, PET-OMat, chose after relaxing each itself. No value here is the potential's.", "References were sought only in the crystal's primitive cell. An antipolar order that needs a larger cell wasn't tried, and could lie far lower, even below the crystal.", "The values leave out spin–orbit coupling.", "The remaining notes are on the crystal's structure and ground state.", "The ground state's two gaps alone don't show whether spin–orbit coupling has inverted the bands.", "Without spin–orbit coupling, the gap in r²SCAN+rVV10 of a compound of Pb, Bi or Po can be far wider than the real one, as it is in PbTe and Bi₂Te₃.", "With spin–orbit coupling a gap in r²SCAN+rVV10 is usually too narrow, unless the bands are inverted, so it needn't be nearer the real one than the gap without."], "values": {"spontaneous_polarisation_μC_per_cm2": null, "switching_barrier_upper_bound_meV_per_atom": null, "polar_well_depth_upper_bound_meV_per_atom": 49.9, "ideal_switching_field_upper_bound_MV_per_cm": null, "reference_energy_above_the_crystal_meV_per_atom": 49.9, "reference_structure": {"space_group": "Cmcm", "cell": {"a": 4.753, "b": 17.634, "c": 7.727}, "sites": [["Sr", "4a", 0, 0, 0], ["Sr", "4c", 0, 0.2058, 0.25], ["Zn", "4c", 0, 0.4122, 0.25], ["Bi", "4c", 0, 0.5713, 0.25], ["Sb", "4c", 0, 0.8366, 0.25]]}}, "structure": {"cell": {"a": 4.679, "b": 17.46, "c": 7.987}, "sites": [["Sr", "4a", 0, 0.0253, 0], ["Sr", "4a", 0, 0.2111, 0.3285], ["Zn", "4a", 0, 0.4117, 0.1529], ["Bi", "4a", 0, 0.4302, 0.7851], ["Sb", "4a", 0, 0.1632, 0.7295]], "relaxed_in": "r²SCAN+rVV10", "starting_structure": "a calculated one from the Open Quantum Materials Database"}, "ground_state": {"method": "r²SCAN+rVV10", "program": "dft", "energy_above_hull_meV_per_atom": 24, "magnetic_order": "none"}, "notes_on_the_results": {"notes": ["No polarisation or barrier is given. The reference is a non-polar structure halfway to the reversed crystal, but it has no gap, or one under 0.15 eV, in r²SCAN+rVV10 (whose gaps are usually too narrow). Each atom is taken straight to a nearby place of its kind in the reversed copy, so routes on which a group turns far, and most on which layers slide, aren't tried.", "A far one, in space group P4/mbm, lies 390 meV per atom above the crystal. It gives no polarisation, since it has no gap, or one under 0.15 eV, in r²SCAN+rVV10 (whose gaps are usually too narrow)."]}, "run_times": {"this_property": ["r²SCAN+rVV10 relaxation, 5 runs (10 atoms): from 8 s (144 k-points, 2 steps) to 24 s (60 k-points, 9 steps) on 16 vCPUs (AMD EPYC), summing to 82 s.", "r²SCAN+rVV10 single point (10 atoms, 360 k-points): 16 s on 16 vCPUs (AMD EPYC).", "The learned potential PET-OMat, screening of polarisation-switching paths (10 atoms, 2 paths): 13 s on 4 vCPUs (Intel Xeon).", "Together these used 27 vCPU-minutes."]}}